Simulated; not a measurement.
{"formula": "Ti4CP2N", "space_group": "P-3m1", "property": "optical response and colour of a metal", "method": {"name": "r²SCAN", "program": "dft", "known_error": "In our tests on 21 metals, its reflectance near 633 nm missed the measured one by 4 percentage points in the median, but by 19 to 28 in copper, TiN and AuAl₂, and in an earlier test by 38 in VN."}, "notes": ["The spectrum is that of independent particles, without local fields or spin–orbit coupling. The free electrons' damping isn't calculated, but taken as 0.1 eV. The transitions between bands are smeared by 0.1 eV, and their lifetimes, which would smooth peaks and dips, are left out.", "A reflectance is a flat surface's at normal incidence, and the colour is that of its mirror reflection in daylight. They and ε are means over polarisations. The film is free-standing and has that mean ε, and the sunlight is AM1.5G. The sphere is far smaller than the wavelength, and a value for a range is a mean over photon energy. The dip is the lowest clear local minimum from 390 to 750 nm, and its place is only rough.", "The lowest plasmon is taken as the first energy at which ε₁ rises through zero with an ε₂ under 2, or under 5 if that zero is sharp. The strongest peak of energy loss can lie far higher. Over 8 eV ε₁ often grazes zero, so the plasmon can be many eV wide, and another zero could have counted. Its energy hasn't been tested against measurement."], "values": {"unscreened_plasma_energy_of_free_electrons_eV": 3.54, "least_unscreened_plasma_energy_over_polarisations_eV": 2.95, "polarisation_of_plasmon_and_onset": "across c", "lowest_plasmon_eV": 21.27, "interband_onset_eV": null, "reflectance_percent": {"450 nm": 52, "550 nm": 51, "633 nm": 49, "650 nm": 49}, "permittivity_at_633_nm": {"ε1": 5.8, "ε2": 20}, "dip_in_reflectance": {"wavelength_nm": 660, "reflectance_percent": 49}, "interband_ε2": {"0.5 eV": 30, "0.75 eV": 33, "1 eV": 30, "1.25 eV": 28, "1.5 eV": 24, "2 eV": 20, "3 eV": 14, "5 eV": 9.9}, "colour_CIELAB": {"L*": 76, "a*": 0, "b*": -1, "C*": 1}, "sunlight_absorbed_by_an_opaque_piece_percent": 46, "daylight_through_a_10_nm_film_percent": 22, "width_of_hyperbolic_range_eV": 0.0, "absorption_of_a_small_sphere_in_water_um2_per_um3": {"400 to 700 nm": 13, "700 to 1350 nm": 5.5}, "mean_interband_ε2_from_800_to_2500_nm": 29}, "structure": {"cell": {"a": 3.174, "c": 11.339}, "sites": [["Ti", "2d", "1/3", "2/3", 0.1021], ["Ti", "2d", "1/3", "2/3", 0.4012], ["C", "1a", 0, 0, 0], ["P", "2d", "1/3", "2/3", 0.747], ["N", "1b", 0, 0, 0.5]], "relaxed_in": "r²SCAN", "starting_structure": "a calculated one from the Open Quantum Materials Database"}, "ground_state": {"method": "r²SCAN", "program": "dft", "energy_above_hull_meV_per_atom": 60, "magnetic_order": "none"}, "notes_on_the_results": {"notes": ["The free electrons' plasma energy is 3.54 eV (3.8 across c and 3.0 along c). The plasmon is given for light polarised across c, where the crystal conducts best. That polarisation's ε₁ first rises through zero at 1.09 eV, but with an ε₂ of 25 that is too damped to count as a plasmon. The lowest zero that is sharp, or has little loss, is the plasmon at 21.27 eV.", "For light polarised across c, the ε₂ of the transitions between bands is already over 1 at 0.3 eV, the lowest energy that is looked at, so no onset is given. A clear window, in which it stays under 1 just above the plasmon, is looked for only where the plasmon lies under 5 eV.", "At 633 nm, by axis, ε is 7.1 + 17i across c and 3.2 + 26i along c. Depending on the polarisation, it reflects 46% across c and 56% along c, a contrast of 10 points.", "The absorption of a small sphere of it in water has no strong, clear peak between 0.5 and 5 eV, but rises to 46 μm² per μm³ by 5 eV. The sphere's plasmon needs ε₁ near −3.5 and a small ε₂.", "From 2.37 eV to 3.81 eV, ε₁ is negative for one polarisation and positive for another, and that is the widest of several such stretches. But to count as hyperbolic it has to be larger in size than ε₂ in both, and no such range is 0.05 eV wide. Within that stretch it comes nearest at 2.64 eV, where ε is 4.1 + 17i across c and −5.8 + 22i along c."]}, "run_times": {"this_property": ["r²SCAN single point with independent-particle optics (8 atoms, 784 k-points, 87 bands, k·p interpolation between the k-points): 45 s on 4 vCPUs (Intel Xeon)."]}}